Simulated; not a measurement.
{"formula": "Al2TiO5", "space_group": "Cmcm", "property": "Raman spectrum", "method": {"name": "harmonic modes at Γ, from force constants, Born charges and Raman tensors by perturbation theory in r²SCAN, with Placzek's formula for a powder's areas at 532 nm and 300 K, off resonance", "program": "The DFT code, with our own scripts for the modes, their symmetries and their areas", "known_error": "In our tests on 40 insulators, half of 110 measured Raman lines were met within 1.4%, and nine in ten within 7%; the line of largest area was the one that is measured strongest in 8 of 10 crystals (whose spectra we took from memory), and no efficiency was set against a measured one."}, "notes": ["Strongest means of largest area. Widths aren't calculated, and a narrow line may stand taller.", "Only a few kinds of bond are examined in naming a mode's motion, so it may also stretch others.", "The remaining notes are on the crystal's structure and ground state.", "In a wide-gap oxide of Ti, V, Nb, Ta, Mo or W, the gap in r²SCAN is typically 0 to 15% below the measured edge of absorption, by our tests."], "values": {"lines_allowed_by_symmetry": 24, "strongest_line_cm-1": 884, "strongest_line_percent_of_area": 28, "strongest_line_efficiency_1e-9_per_cm_per_sr": 230, "total_efficiency_1e-9_per_cm_per_sr": 800, "lines": [{"frequency_cm-1": 185, "symmetry": "B1g", "area_percent_of_strongest": 23, "kinetic_energy_and_motion": "Ti 71%, O 25%"}, {"frequency_cm-1": 187, "symmetry": "Ag", "area_percent_of_strongest": 32, "kinetic_energy_and_motion": "Ti 58%, O 31%"}, {"frequency_cm-1": 229, "symmetry": "B2g", "area_percent_of_strongest": 26, "kinetic_energy_and_motion": "O 99%"}, {"frequency_cm-1": 236, "symmetry": "B3g", "area_percent_of_strongest": "<1", "kinetic_energy_and_motion": "Ti 40%, O 33%, Al 26%; stretches Al–O"}, {"frequency_cm-1": 273, "symmetry": "B1g", "area_percent_of_strongest": 10, "kinetic_energy_and_motion": "O 87%"}, {"frequency_cm-1": 290, "symmetry": "B3g", "area_percent_of_strongest": 2, "kinetic_energy_and_motion": "Al 52%, O 45%"}, {"frequency_cm-1": 317, "symmetry": "Ag", "area_percent_of_strongest": 33, "kinetic_energy_and_motion": "Al 83%; stretches Al–O"}, {"frequency_cm-1": 360, "symmetry": "B1g", "area_percent_of_strongest": 13, "kinetic_energy_and_motion": "Al 74%"}, {"frequency_cm-1": 364, "symmetry": "B2g", "area_percent_of_strongest": 1, "kinetic_energy_and_motion": "Al 88%"}, {"frequency_cm-1": 397, "symmetry": "Ag", "area_percent_of_strongest": 5, "kinetic_energy_and_motion": "O 85%; stretches Ti–O"}, {"frequency_cm-1": 412, "symmetry": "B3g", "area_percent_of_strongest": 1, "kinetic_energy_and_motion": "O 81%, Al 17%"}, {"frequency_cm-1": 416, "symmetry": "Ag", "area_percent_of_strongest": 7, "kinetic_energy_and_motion": "O 92%"}, {"frequency_cm-1": 455, "symmetry": "B3g", "area_percent_of_strongest": 5, "kinetic_energy_and_motion": "O 48%, Al 26%, Ti 26%; stretches Al–O"}, {"frequency_cm-1": 474, "symmetry": "B3g", "area_percent_of_strongest": "<1", "kinetic_energy_and_motion": "O 83%"}, {"frequency_cm-1": 514, "symmetry": "Ag", "area_percent_of_strongest": 3, "kinetic_energy_and_motion": "O 75%, Al 20%"}, {"frequency_cm-1": 525, "symmetry": "B3g", "area_percent_of_strongest": 10, "kinetic_energy_and_motion": "Al 61%, O 38%"}, {"frequency_cm-1": 556, "symmetry": "Ag", "area_percent_of_strongest": 13, "kinetic_energy_and_motion": "Al 60%, O 21%, Ti 19%"}, {"frequency_cm-1": 586, "symmetry": "B3g", "area_percent_of_strongest": 3, "kinetic_energy_and_motion": "O 86%"}, {"frequency_cm-1": 589, "symmetry": "B1g", "area_percent_of_strongest": 53, "kinetic_energy_and_motion": "O 85%; stretches Ti–O"}, {"frequency_cm-1": 618, "symmetry": "Ag", "area_percent_of_strongest": 9, "kinetic_energy_and_motion": "O 88%; stretches Al–O"}, {"frequency_cm-1": 778, "symmetry": "B2g", "area_percent_of_strongest": "<1", "kinetic_energy_and_motion": "O 88%; stretches Al–O"}, {"frequency_cm-1": 789, "symmetry": "B1g", "area_percent_of_strongest": 1, "kinetic_energy_and_motion": "O 90%; stretches Al–O"}, {"frequency_cm-1": 884, "symmetry": "Ag", "area_percent_of_strongest": 100, "kinetic_energy_and_motion": "O 94%; stretches Ti–O and Al–O"}, {"frequency_cm-1": 896, "symmetry": "B3g", "area_percent_of_strongest": 3, "kinetic_energy_and_motion": "O 85%; stretches Ti–O"}], "optical_modes_by_where_symmetry_allows_them": {"Raman": "8Ag + 5B1g + 3B2g + 8B3g", "infrared": "7B1u + 7B2u + 4B3u", "neither Raman nor infrared": "3Au"}, "mean_electronic_permittivity": 3.85}, "structure": {"cell": {"a": 3.592, "b": 9.347, "c": 9.671}, "sites": [["Al", "8f", 0, 0.1405, 0.0557], ["Ti", "4c", 0, 0.8159, 0.25], ["O", "4c", 0, 0.2359, 0.25], ["O", "8f", 0, 0.0445, 0.617], ["O", "8f", 0, 0.3125, 0.5665]], "relaxed_in": "r²SCAN", "starting_structure": "a calculated one from the Materials Project"}, "ground_state": {"method": "r²SCAN", "program": "dft", "energy_above_hull_meV_per_atom": 23, "magnetic_order": "none"}, "notes_on_the_results": {"notes": ["In the vibration at 884 cm⁻¹, with the largest move of an atom taken as 0.1 Å, the first-order changes of length include −0.02 to +0.09 Å for Al–O (1.83 to 2.08 Å long, and changing most at 1.83) and −0.11 to +0.01 Å for Ti–O (1.83 to 2.14 Å long, and changing most at 1.83).", "A separate calculation of its harmonic spectrum, by frozen waves, found no imaginary mode at its own wavevectors."]}, "run_times": {"this_property": ["r²SCAN DFPT Γ-point phonons, permittivity and Born charges with their ground state (16 atoms, 80 k-points, further k-points of its own for the field's response): 14 s on 16 vCPUs (AMD EPYC).", "r²SCAN DFPT Raman tensors and χ⁽²⁾ with their ground state (16 atoms, 50 k-points, further k-points of its own for the field's response): 28 s on 16 vCPUs (AMD EPYC).", "Together these used 11 vCPU-minutes."]}}